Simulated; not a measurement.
{"material": "amorphous Ta₅₅La₂₅Ti₂₀ oxide", "family": "optical oxide films and glasses", "design": {"base": "Ta", "second": "Ti", "second_percent": 20, "third": "La", "third_percent": 25, "fourth": null, "fourth_percent": 0}, "nominal_atomic_percent": {"La": 7.94, "O": 68.25, "Ta": 17.46, "Ti": 6.35}, "method": "One cell of this glass, which learned potentials quenched from the melt and DFT then relaxed. One cell's values scatter about the glass's. Springs kept the hot anions from pairing. So fast a quench leaves more disorder than a real glass has, and the composition may really crystallise or unmix. VASP then calculated the cells in r²SCAN+rVV10 at one k-point, without spin. A cell counts as relaxed if no force is over 0.15 eV/Å. A learned potential proposes how the ions follow a strain or a field, and directions in which it slides are pinned. That can leave one cell's modulus a fifth too high. The moduli are Voigt's averages, an upper bound. Neighbours are counted within 1.32 times the cation's usual distance to its three nearest anions, and their means are over the cations. The mean bond length averages each kind of bond's median. The formation energy is from the elements' crystals and molecules, whose runs had their own cutoff and k-meshes, with no correction. The electrons' responses are plain r²SCAN's. The spectrum is of independent electrons on a finer mesh, with the empty bands raised by HSE06's shift. Tauc's line is fitted where α is 30,000 to 200,000 per cm, and no gap is given where it ends well below the cells' lowest transitions. The index is at 633 nm, from ε∞ in a finite field, with that spectrum's dispersion.", "check_against_measurements": {"summary": "Against measurements on dense films and bulk glasses of oxides and oxynitrides, this method's mean error, and its root-mean-square error in a change, were: density 1% low and 5% (45 cases); Young's modulus 18% low and 21% (29 cases); index 1% high and 3% (34 cases); dielectric constant κ 3% low and 37% (76 cases); Tauc gap 13% low and 23% (31 cases, and 1 with no value). Over amorphous materials of all sorts, they were 1% high and 2% for 50 bond lengths, and 1% high and 13% for 53 coordination numbers. No formation energy or thermal conductivity was compared.", "properties": {"density": {"bar": "met", "least_change_taken_as_resolved": "12%"}, "Young's modulus": {"bar": "missed, with an error in a change of 21% (23% among films), against a bar of 11% and 64% for predicting no change", "least_change_taken_as_resolved": "26%"}, "refractive index": {"bar": "missed, with an error in a change of 4.1% among films, against a bar of 3.5% and 19% for predicting no change", "least_change_taken_as_resolved": "7%"}, "dielectric constant κ": {"bar": "missed, with an error in a change of 37% (45% among films), against a bar of 15% and 90% for predicting no change", "least_change_taken_as_resolved": "57%"}, "Tauc gap": {"bar": "missed, with an error in a change of 23%, against a bar of 9% and 39% for predicting no change", "least_change_taken_as_resolved": "26%"}, "mean bond length": {"bar": "missed, with an error in a change of 2.7% among films, against a bar of 2% and 22% for predicting no change", "least_change_taken_as_resolved": "4%"}, "mean coordination number": {"bar": "missed, with an error in a change of 13% (15% among films), against a bar of 10% and 69% for predicting no change", "least_change_taken_as_resolved": "17%"}}}, "atoms_in_the_cell": {"La": 8, "O": 69, "Ta": 18, "Ti": 6}, "density_g_per_cm3": 6.553, "youngs_modulus_gpa": 75.297, "mean_coordination": 6.094, "mean_bond_length_angstrom": 2.134, "formation_energy_ev_per_atom": -3.259, "static_dielectric_constant": 16.866, "refractive_index": 2.048, "tauc_gap_ev": 4.582, "bulk_modulus_gpa": 61.003, "shear_modulus_gpa": 29.088, "electronic_dielectric_constant": 4.038, "hse06_gap_between_levels_at_gamma_ev": 4.766, "failures": [], "structure_from_the_learned_potential": {"cubic_cell_side_angstrom": 11.449, "positions_angstrom": {"La": [[10.025, 10.16, 1.72], [5.105, 9.979, 5.436], [3.96, 6.649, 5.874], [7.446, 10.948, 10.614], [8.98, 5.154, 9.656], [1.416, 1.589, 9.373], [3.392, 2.158, 2.837], [11.027, 6.78, 6.763]], "O": [[3.007, 9.456, 0.603], [7.225, 9.076, 6.482], [2.115, 11.21, 7.459], [7.941, 11.282, 1.558], [11.102, 0.895, 2.143], [4.427, 4.427, 6.699], [5.896, 7.673, 4.675], [4.982, 6.858, 10.118], [4.133, 6.33, 3.358], [8.751, 7.868, 4.963], [6.628, 5.934, 1.913], [8.333, 0.044, 6.287], [9.871, 10.77, 4.124], [0.584, 2.342, 11.307], [10.266, 7.539, 9.067], [0.06, 8.719, 11.405], [4.266, 9.335, 9.873], [2.457, 3.792, 9.122], [9.432, 3.242, 10.758], [6.676, 5.428, 5.472], [5.136, 9.343, 2.836], [10.296, 7.784, 2.116], [5.266, 11.092, 7.508], [4.804, 3.422, 4.195], [2.129, 6.542, 0.258], [1.244, 8.803, 7.247], [0.794, 10.155, 3.031], [3.051, 8.704, 4.721], [10.36, 6.037, 0.381], [6.627, 4.52, 10.271], [4.941, 0.839, 10.02], [10.978, 4.48, 7.941], [7.17, 10.364, 4.151], [3.756, 0.502, 5.103], [3.561, 1.933, 7.53], [2.122, 8.069, 9.645], [8.984, 9.225, 11.197], [10.13, 9.448, 6.577], [3.98, 8.74, 7.453], [10.387, 2.095, 4.788], [6.893, 8.961, 9.367], [7.713, 3.179, 4.4], [5.599, 10.576, 0.603], [9.694, 3.021, 2.182], [10.342, 4.542, 5.332], [9.812, 0.484, 11.279], [7.586, 8.185, 2.263], [4.451, 4.767, 0.793], [2.276, 4.279, 2.42], [1.581, 1.585, 4.233], [0.324, 10.246, 9.118], [7.844, 6.499, 11.344], [1.284, 2.683, 6.67], [0.801, 11.112, 5.471], [1.557, 7.176, 2.467], [5.459, 0.898, 2.861], [10.909, 0.907, 7.599], [5.884, 7.011, 7.407], [8.986, 5.424, 2.991], [4.598, 7.354, 1.087], [1.977, 5.571, 6.743], [0.272, 7.82, 4.869], [6.166, 2.368, 6.8], [8.668, 6.313, 7.318], [7.299, 1.141, 8.831], [3.173, 0.94, 0.852], [9.23, 10.617, 8.891], [2.569, 11.087, 9.876], [9.075, 2.69, 7.361]], "Ta": [[6.367, 10.862, 2.447], [8.875, 0.769, 7.809], [1.462, 8.582, 3.759], [5.72, 7.516, 2.774], [8.695, 6.696, 1.661], [6.132, 3.63, 5.395], [5.312, 1.273, 8.18], [3.878, 11.067, 11.303], [10.327, 2.136, 0.509], [2.611, 9.516, 8.589], [5.934, 5.734, 11.404], [10.3, 9.158, 9.88], [2.708, 3.936, 7.349], [7.431, 7.097, 6.182], [3.117, 5.736, 1.804], [11.291, 0.635, 3.962], [10.728, 3.218, 6.615], [0.147, 10.387, 7.138]], "Ti": [[2.326, 0.934, 5.939], [0.216, 7.166, 0.885], [3.375, 7.986, 11.1], [9.318, 3.738, 3.762], [8.565, 9.709, 5.286], [5.494, 8.187, 8.824]]}}, "structure_relaxed_by_dft": {"cubic_cell_side_angstrom": 11.343, "positions_angstrom": {"La": [[9.992, 10.065, 1.677], [5.09, 9.916, 5.406], [3.936, 6.566, 5.809], [7.374, 10.828, 10.504], [8.85, 5.052, 9.494], [1.378, 1.576, 9.358], [3.377, 2.163, 2.777], [10.97, 6.714, 6.679]], "O": [[2.937, 9.3, 0.621], [7.194, 8.998, 6.452], [2.137, 11.106, 7.382], [7.918, 11.234, 1.506], [11.025, 0.935, 2.086], [4.424, 4.385, 6.717], [5.874, 7.604, 4.64], [4.852, 6.723, 10.015], [4.072, 6.282, 3.347], [8.705, 7.804, 4.883], [6.563, 5.852, 1.908], [8.238, 0.086, 6.204], [9.816, 10.676, 4.089], [0.558, 2.502, 11.219], [10.205, 7.463, 8.955], [0.092, 8.641, 11.285], [4.234, 9.23, 9.798], [2.438, 3.778, 9.146], [9.228, 3.121, 10.612], [6.642, 5.359, 5.418], [5.071, 9.293, 2.835], [10.217, 7.693, 2.074], [5.181, 10.974, 7.534], [4.695, 3.458, 4.171], [2.072, 6.399, 0.228], [1.246, 8.72, 7.157], [0.848, 10.154, 2.968], [3.07, 8.658, 4.682], [10.191, 5.967, 0.338], [6.474, 4.375, 10.149], [4.88, 0.837, 10.016], [10.89, 4.445, 7.915], [7.135, 10.277, 4.109], [3.776, 0.555, 5.06], [3.508, 1.936, 7.497], [2.077, 7.973, 9.527], [8.896, 9.092, 11.099], [10.032, 9.346, 6.537], [3.979, 8.63, 7.362], [10.287, 2.098, 4.745], [6.856, 8.816, 9.301], [7.62, 3.108, 4.329], [5.562, 10.427, 0.609], [9.559, 2.995, 2.141], [10.259, 4.531, 5.284], [9.887, 0.413, 11.103], [7.485, 8.146, 2.186], [4.372, 4.621, 0.869], [2.142, 4.233, 2.48], [1.591, 1.642, 4.209], [0.34, 10.191, 9.018], [7.693, 6.402, 11.179], [1.286, 2.691, 6.649], [0.835, 11.039, 5.406], [1.562, 7.129, 2.418], [5.463, 0.956, 2.813], [10.802, 0.964, 7.507], [5.854, 6.903, 7.352], [8.898, 5.393, 2.961], [4.542, 7.236, 1.066], [1.965, 5.536, 6.694], [0.293, 7.836, 4.787], [6.107, 2.297, 6.733], [8.618, 6.223, 7.239], [7.218, 1.166, 8.794], [3.037, 0.882, 0.867], [9.138, 10.538, 8.789], [2.528, 10.964, 9.805], [8.938, 2.738, 7.309]], "Ta": [[6.347, 10.791, 2.415], [8.777, 0.808, 7.733], [1.507, 8.56, 3.683], [5.656, 7.466, 2.734], [8.591, 6.622, 1.593], [6.061, 3.578, 5.351], [5.261, 1.28, 8.178], [3.817, 10.908, 11.246], [10.217, 2.113, 0.49], [2.618, 9.435, 8.486], [5.829, 5.601, 11.305], [10.211, 9.082, 9.768], [2.702, 3.914, 7.369], [7.392, 7.037, 6.102], [3.036, 5.648, 1.826], [11.225, 0.666, 3.904], [10.626, 3.192, 6.571], [0.16, 10.308, 7.053]], "Ti": [[2.341, 0.983, 5.9], [0.202, 7.066, 0.836], [3.302, 7.837, 10.965], [9.216, 3.713, 3.728], [8.531, 9.641, 5.237], [5.451, 8.062, 8.749]]}}, "run_times": ["melt and quench on the learned potential PET-MAD-S 1.6 (with VASP's single points, to correct its pressure), 6 runs (100 to 104 atoms): 5,820 to 10,568 s each on 4 vCPUs (AMD EPYC, Intel Xeon).", "r²SCAN+rVV10 relaxation in VASP, 6 runs (100 to 104 atoms): 832 to 3,554 s each on 16 vCPUs (AMD EPYC, Intel Xeon).", "r²SCAN response to a field in VASP, 4 runs (101 to 104 atoms): 2,796 to 4,347 s each on 16 vCPUs (AMD EPYC, Intel Xeon).", "r²SCAN response to a field in VASP (again, by damped steps, as the Born charges had missed their sum rule) (101 atoms): 3,078 s on 16 vCPUs (Intel Xeon).", "r²SCAN+rVV10 force constants in VASP, 4 runs (101 to 104 atoms): 1,143 to 2,572 s each on 16 vCPUs (AMD EPYC, Intel Xeon).", "r²SCAN+rVV10 elastic constants in VASP, 6 runs (100 to 104 atoms): 1,655 to 3,079 s each on 16 vCPUs (AMD EPYC).", "HSE06 levels in VASP, 4 runs (101 to 104 atoms): 238 to 587 s each on 16 vCPUs (AMD EPYC, Intel Xeon).", "r²SCAN optical spectrum in VASP, 4 runs (101 to 104 atoms): 1,203 to 1,486 s each on 16 vCPUs (AMD EPYC, Intel Xeon)."]}